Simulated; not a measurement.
{"formula": "CaMgAl3", "space_group": "I-4m2", "property": "orbital make-up of the electronic states", "method": {"name": "r²SCAN, with Löwdin's projections of the states", "program": "our DFT code", "known_error": "In our tests on 61 crystals, our DFT code and VASP agreed within 0.05 eV on a centre and 1 point on a share nine times in ten, but another choice of orbitals often changes a share by 10 to 60% of itself, and typically moves a centre by 0.1 eV, or by 0.3 for an early metal's d and 0.7 for a metal's p."}, "notes": ["Our DFT code projects the states on free atoms' orbitals, made orthogonal by Löwdin's method, and our own script averages over energy, so counts and shares are approximate.", "A shell's centre is the mean energy of the middle 80% of its filled states, over all its element's atoms, and its marks are the means around their 10% and 90% points. Its count includes its share of the bonds, so a formally empty shell has one too.", "Energies are from the Fermi level, and states are counted down to −17 eV. A shell may have gaps between its marks, so its centre is a mean and needn't be a level. Weight in a distant band can pull a mark far out, and the centre too.", "Densities of states are of both spins, and are converged to about 5%, except beside narrow peaks and in dips. Those at the Fermi level are averaged over about 0.1 eV, so beside a steep edge they take in its tail.", "The rest of the states lies in shells that aren't named, such as most elements' outer s, or in no orbital, as between the atoms. Most metals' empty p shells aren't projected on, so their neighbours' counts and shares take in part of that weight.", "The empty d shell of Ca is projected on for the shares, and not for the counts.", "The d shell of Ca is wide enough to take in part of the neighbours' states, so its weight at the Fermi level can be too high."], "structure": {"cell": {"a": 4.352, "c": 11.75}, "sites": [["Ca", "2a", 0, 0, 0], ["Mg", "2c", 0, 0.5, 0.25], ["Al", "2d", 0, 0.5, 0.75], ["Al", "4e", 0, 0, 0.3915]], "relaxed_in": "r²SCAN", "starting_structure": "a calculated one from the Open Quantum Materials Database"}, "values": {"filled_shells": {"Al 3p": {"electrons_per_atom": 2.8, "centre_eV": -2.64, "lower_mark_eV": -6.1, "upper_mark_eV": -0.8}}, "states_at_the_fermi_level_per_eV_per_atom": 0.23, "mean_states_per_eV_per_atom_in_ranges_from_the_fermi_level": {"−1.5 to 0 eV": 0.4, "−0.3 to 0 eV": 0.21, "0 to 0.3 eV": 0.26, "0 to 1.5 eV": 0.39}, "shares_at_the_fermi_level_percent": {"Al 3p": 60, "Ca 3d": 24, "the rest": 16}, "states_at_the_fermi_level_per_eV_per_atom_of_its_element": {"Ca 3d": 0.28, "Al 3p": 0.23}}, "ground_state": {"method": "r²SCAN", "program": "our DFT code", "energy_above_hull_meV_per_atom": 23, "magnetic_order": "none"}, "notes_on_the_results": {"notes": ["Within 1.5 eV of the Fermi level the density of states, per eV and atom and averaged over about 0.1 eV, is highest (0.64) at −1.40 eV. Within 1.5 eV of the Fermi level it is lowest (0.20) at −0.20 eV."]}, "run_times": {"this_property": ["Our DFT code, r²SCAN single point with density of states, 2 runs (5 atoms, 9×9×9 k-mesh, 16×16×16 k-mesh for the density of states): 30 to 34 s each on 4 vCPUs (AMD EPYC).", "Of these, the runs added for the analysis of the shells (methods run: r²SCAN) used 2.0 vCPU-minutes.", "Of these, the runs added for the analysis of the Fermi level (methods run: r²SCAN) used 2.3 vCPU-minutes.", "A calculation may also rest on runs that weren't added for it."]}}